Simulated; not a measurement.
{"formula": "K3AlAs2", "space_group": "P-1", "property": "Bader charges", "method": {"name": "r²SCAN+rVV10, with Bader's analysis of the density", "program": "our DFT code", "known_error": "In our tests on over 100 crystals, our DFT code's and VASP's mean charges of an element differed by 0.01 e in the median, and by about 0.3 e at most, in perchlorates, where our DFT code's match a calculation with all the electrons."}, "notes": ["Sites are numbered by element in the order of the structure's list, and are given only where an element's atoms differ by 0.05 e or more.", "A Bader charge is not an oxidation state: in a salt it's usually smaller, and in an alloy it also counts how the atoms share the space.", "Our own script averages the atoms' charges, and gives any maximum of the density on a bond between two like atoms of a non-metal or metalloid to those atoms."], "caution": "The crystal's structure or ground state is in some doubt; see the notes after the results.", "structure": {"cell": {"a": 8.983, "b": 12.05, "c": 15.443, "alpha": 96.96, "beta": 106.77, "gamma": 108}, "sites": [["K", "2i", 0.0122, 0.2611, 0.317], ["K", "2i", 0.0182, 0.101, 0.6941], ["K", "2i", 0.0698, 0.3923, 0.5897], ["K", "2i", 0.1531, 0.5812, 0.9757], ["K", "2i", 0.1701, 0.0747, 0.1562], ["K", "2i", 0.2157, 0.5809, 0.257], ["K", "2i", 0.3061, 0.8743, 0.9796], ["K", "2i", 0.3323, 0.7443, 0.6179], ["K", "2i", 0.3847, 0.3994, 0.8519], ["K", "2i", 0.3994, 0.8793, 0.4155], ["K", "2i", 0.4198, 0.0698, 0.7543], ["K", "2i", 0.4643, 0.4178, 0.3086], ["Al", "2i", 0.0867, 0.2318, 0.9468], ["Al", "2i", 0.1683, 0.1109, 0.5098], ["Al", "2i", 0.4173, 0.3559, 0.5088], ["Al", "2i", 0.4287, 0.2815, 0.0771], ["As", "2i", 0.1337, 0.9061, 0.54], ["As", "2i", 0.172, 0.7942, 0.1586], ["As", "2i", 0.2269, 0.373, 0.0948], ["As", "2i", 0.2775, 0.1284, 0.9315], ["As", "2i", 0.2852, 0.5112, 0.4614], ["As", "2i", 0.3023, 0.6635, 0.8147], ["As", "2i", 0.3071, 0.1582, 0.3916], ["As", "2i", 0.3661, 0.2797, 0.646]], "relaxed_in": "r²SCAN+rVV10", "starting_structure": "a measured one from the Crystallography Open Database"}, "values": {"mean_charges_e": {"K": 0.75, "Al": 1.87, "As": -2.06}, "charges_of_unlike_sites_e": {"Al1": 1.83, "Al2": 1.96, "Al3": 1.91, "Al4": 1.78, "As1": -2.08, "As2": -2.02, "As3": -2.1, "As4": -2.1, "As5": -2.05, "As6": -2.0, "As7": -2.07, "As8": -2.07}, "mean_basin_volumes_Å3": {"K": 24.1, "Al": 10.2, "As": 51.4}}, "ground_state": {"method": "r²SCAN+rVV10", "program": "our DFT code", "energy_above_hull_meV_per_atom": 0, "magnetic_order": "none"}, "notes_on_the_results": {"notes": ["The remaining notes are on the crystal's structure and ground state.", "At its size, the gap in r²SCAN+rVV10 is typically 20 to 40% too narrow, by our tests, and can be under half the real one."]}, "run_times": {"this_property": ["Our DFT code, r²SCAN+rVV10 single point with Bader charges (48 atoms, 30 k-points): 81 s on 16 vCPUs (AMD EPYC)."]}}